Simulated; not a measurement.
{"step": "SiH3CH3* → CH3* + SiH3*", "covered_by": "iPr-amd*, 2 in the cell, or 1.3 a nm²", "abbreviations": {"iPr-amd": "N,N'-diisopropylacetamidinate, C8H17N2"}, "face": "NiSi(111)", "about": "Part of a network of reactions for the thermal atomic layer deposition of NiSi on itself. The slab was cut from the crystal at rev-vdW-DF2's lattice (a = 5.156, b = 3.364, c = 5.600 Å), and is 8.2 Å thick, with its lowest 57% of atoms held and Ni and Si outermost. In rev-vdW-DF2 it had the lowest surface energy, by only 1 to 3%, of 39 endings of 9 low-index faces that aren't polar, each in its smallest cell, at chemical potentials midway between those of the film's equilibria with its two neighbouring solids. In rev-vdW-DF2's tests of this slab with Cl, CO and an adatom, a finer k-mesh than the energies' moved an energy of adsorption by up to 0.01 eV (0.8%), a wider cell (where the site was the same) by 0.009 eV (0.7%), and more held layers by 0.03 eV (2.3%), where the percentages are of those energies' mean size.", "method": "Plane-wave PAW DFT in our DFT code. rev-vdW-DF2 made the structures and vibrations, from starts that learned potentials proposed, and r²SCAN+rVV10, optB88-vdW and RPBE are single points on those structures. optB88-vdW is close kin to rev-vdW-DF2, so their agreement shows little. RPBE has no dispersion, so it binds large fragments too weakly, to the slab and to each other. A star marks what is adsorbed. Energies are electronic, with no zero-point energy unless they say so. PET-MAD ran with D3 dispersion. The slab is Ni56Si64, with its lowest 68 atoms held, in a cell of 1.54 nm² by 27.5 Å, with a dipole correction. Its k-mesh is 2×2 shifted for structures and 3×3 shifted for energies, which are extrapolated from a Gaussian smearing of 0.2 eV. Each energy had a search for lower electronic states. rev-vdW-DF2's also tested for a magnet, and the other methods have spin only where it found one. In a bond or a structure the slab's atoms are marked (s) and the layer's (l), and z is from the slab's highest atom under the layer alone. Atoms count as bonded within 1.22 times the sum of their covalent radii plus 0.1 Å, and hollows of different stacking aren't told apart. Wavenumbers are with the slab held still, so by the reduced mass the stretch of a bond to one of its atoms is too low, by up to about half where that atom is much the lighter. The layer is held still too, so the stretch of a heavy atom's bond to one of its light atoms can be several times too low. The layer's copies are spectators, and whatever the equation names is added to them. Every structure has that same count, which stay whole on the slab but are arranged anew, and its energy is taken against the layer alone, as its own search arranged it, which needn't be the lowest way. What is added can squeeze the spectators into the rest of a small cell, which can cost more than on a wide face at this coverage. Only a metal atom that is added, bare or in a complex, may bond to spectators, and not if one of its ligands is their like. Any other bond to one counts as another species, and so as another step. Whether such a layer would form, or last at a process's temperature, isn't tested here. Each reactant and product is at its lowest found, in a cell of its own with the whole layer. But SiH3CH3* was sought by landing the free molecule, so a lower form may lie behind a barrier. A path may pass through such a form, and the values still count from the given one.", "the_layer_alone_in_rev-vdW-DF2": {"copies_by_their_bonds": {"N to 1 Ni; N to 1 Si": 2}}, "search": "The learned potential PET-MAD began 18 scans and 40 guesses with the bonds half made, tried tops in 112 further arrangements of the spectators, and refined the lowest. DFT tried 3 of its lowest paths, and a lower one may exist. Moves between sites, of the spectators too, are taken to be faster than the step.", "known_errors": ["Against 15 barriers of small molecules on Ru, Rh, Ir and NiAl, derived from measurements (three are those of functionals that match molecular beams, one of them RPBE), the mean absolute error was 0.41 eV (46% of the mean size) in rev-vdW-DF2, 0.50 (55%) in r²SCAN+rVV10, 0.35 (39%) in optB88-vdW and 0.16 (18%) in RPBE. On average rev-vdW-DF2 put the 7 from the gas 0.56 eV (77%) too low, the 5 splittings on the surface 0.29 eV (31%) too low and the 3 recombinations 0.28 eV (22%) too high. In rev-vdW-DF2, 29 differences between them of over 0.2 eV (0.87 on average) were 58% off, and 86% had the right sign. So rev-vdW-DF2 missed our pass mark (0.2 eV and 25%, with differences under 50% off and 85% right in sign). RPBE met it. Trends between faces are barely tested. No measured case had a halogen, a precursor or a large ligand, or was on Mo or a silicide.", "That check is of clean faces. Among spectators only two values were checked, water's binding among O on Ru and CO's barrier to burning among O on Rh (with 0.44 of a layer, against the measured 0.5), and the mean absolute error was 0.18 eV (20% of the mean size) in rev-vdW-DF2, 0.33 (37%) in r²SCAN+rVV10, 0.18 (21%) in optB88-vdW and 0.27 (30%) in RPBE. These are too few for a pass.", "A lower arrangement may exist. A fragment that is no step's reactant has seldom had such a start.", "Of 161 random states and tops on covered faces, a search twice as long from another seed found one lower by over 0.1 eV for 29 (18%), by 1.12 eV at most, and only a higher one for 25. It found one for 1 of the 2 that had none.", "In 14 random cases with no spin in the narrower cells, VASP's r²SCAN+rVV10 gave the saddles' heights over their two ends within 0.008 eV of this program's on average (1.0% of their mean size), and 0.04 eV at worst."], "outcome": "On the lowest proposed path DFT couldn't converge this step's saddle, so the barrier is only an estimate, which may be too high or too low. The top is no stationary point: DFT relaxed it with its reacting coordinates held where PET-MAD's path was highest, and with springs on any other bond within the adsorbate that was about to part. ", "top_above_the_reactants_eV": {"clean": {"r²SCAN+rVV10": 1.28, "optB88-vdW": 1.41, "RPBE": 1.51}}, "top_above_the_free_molecule_eV": {"clean": {"r²SCAN+rVV10": 0.86, "optB88-vdW": 0.99, "RPBE": 1.66}}, "top_above_the_products_eV": {"clean": {"r²SCAN+rVV10": 2.67, "optB88-vdW": 2.61, "RPBE": 2.65}}, "reaction_energy_eV": {"covered": {"rev-vdW-DF2": -0.87, "r²SCAN+rVV10": -1.12, "optB88-vdW": -0.82, "RPBE": -0.65, "range": "0.47 eV, 54% of their mean size (0.30 eV without RPBE)", "signs": "agree"}, "clean": {"rev-vdW-DF2": -1.2, "r²SCAN+rVV10": -1.39, "optB88-vdW": -1.2, "RPBE": -1.14}}, "in_rev-vdW-DF2": {"apart": {"SiH3CH3*": "it lies clear of the slab", "CH3*": "C to 1 Si", "SiH3*": "Si to 1 Si"}, "at_the_top": {"bonds_to_the_slab_Å": {"C1–Si(s)": [2.15], "Si5–Ni(s)": [2.21], "Si5–Si(s)": [2.48], "H7–Ni(s)": [1.58]}, "own_bonds_Å": {"C1–H2": 1.11, "C1–H3": 1.1, "C1–H4": 1.1, "C1–Si5": 2.25, "Si5–H6": 1.49, "Si5–H7": 1.73, "Si5–H8": 1.5}, "bader_charge_e": -0.33, "bader_charges_e": {"C1": -0.68, "H2": 0.01, "H3": 0.05, "H4": 0.04, "Si5": 1.96, "H6": -0.65, "H7": -0.41, "H8": -0.66}, "work_function_eV": {"the_layer_alone": 3.34, "with_it": 3.19}, "wavenumbers_cm-1": "156i 117 159 180 231 316 367 474 518 651 714 734 789 883 950 1190 1358 1401 1601 2085 2128 2890 2950 3028", "to_the_nearest_spectators_Å": ["H4–H(l) 2.27", "Si5–C(l) 3.59"]}}, "notes": ["Some of the clean face's values are from a cell of another width.", "The two faces' tops are bound in unlike ways, so their difference includes a change of path.", "In RPBE the reactant lies above the free molecule at this structure, so barriers and rates from that state mean little there."], "doubts": ["Some of these results are doubtful; see the notes after them."], "notes_on_the_results": {"doubts": ["In rev-vdW-DF2 1 of 5 starts of SiH3CH3* didn't stay as they were. The lowest of those became SiH2CH3* + H*, 0.62 eV above the given state, which may be short-lived."]}, "run_times": ["a search for a fragment's layers with the learned potential PET-MAD (228 atoms): 4,192 s on 16 vCPUs (AMD EPYC).", "anneals by molecular dynamics, and relaxations with a learned potential, and not DFT (174 atoms): 88 s on one shared H100.", "relaxations with a learned potential, and not DFT (174 atoms): 2 s on one shared H100.", "rev-vdW-DF2 relaxation of a slab in our DFT code, 4 runs (174 atoms): 318 to 653 s each on 16 vCPUs (AMD EPYC).", "rev-vdW-DF2 single point on a slab in our DFT code, with a search for lower electronic states, 3 runs (174 to 182 atoms): 90 to 1,651 s each on 16 vCPUs (AMD EPYC, Intel Xeon).", "a search for a fragment's poses with the learned potential PET-MAD (128 atoms): 429 s on 16 vCPUs (Intel Xeon).", "a search for a step's saddles with the learned potential PET-MAD, 2 runs (128 to 182 atoms): 4,521 to 5,383 s each on 16 vCPUs (AMD EPYC, Intel Xeon).", "a search for a fragment's poses among spectators with the learned potential PET-MAD (182 atoms): 2,959 s on 16 vCPUs (Intel Xeon).", "rev-vdW-DF2 search for a saddle and its ends in our DFT code, with the learned potential PET-MAD choosing the steps (182 atoms): 23,881 s on 16 vCPUs (Intel Xeon).", "r²SCAN+rVV10 single point on a slab in our DFT code, with a search for lower electronic states, 2 runs (174 to 182 atoms): 508 to 541 s each on 16 vCPUs (AMD EPYC, Intel Xeon).", "optB88-vdW single point on a slab in our DFT code, with a search for lower electronic states, 2 runs (174 to 182 atoms): 154 to 288 s each on 16 vCPUs (AMD EPYC, Intel Xeon).", "RPBE single point on a slab in our DFT code, with a search for lower electronic states, 2 runs (174 to 182 atoms): 115 to 180 s each on 16 vCPUs (AMD EPYC, Intel Xeon).", "rev-vdW-DF2 force constants of an adsorbate by finite differences in our DFT code, 2 runs (182 atoms): 959 to 1,104 s each on 16 vCPUs (Intel Xeon)."]}